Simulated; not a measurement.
{"formula": "Li2CoBr4", "space_group": "P2/m", "property": "Bader charges", "method": {"name": "r²SCAN+U (U = 2.3 eV on Co), with Bader's analysis of the density", "program": "our DFT code", "known_error": "In our tests on over 100 crystals, our DFT code's and VASP's mean charges of an element differed by 0.01 e in the median, and by about 0.3 e at most, in perchlorates, where our DFT code's match a calculation with all the electrons."}, "notes": ["Sites are numbered by element in the order of the structure's list, and are given only where an element's atoms differ by 0.05 e or more.", "A Bader charge is not an oxidation state: in a salt it's usually smaller, and in an alloy it also counts how the atoms share the space.", "Our own script averages the atoms' charges, and gives any maximum of the density on a bond between two like atoms of a non-metal or metalloid to those atoms.", "The remaining notes are on the crystal's structure and ground state.", "In our tests on five chlorides and bromides, the gap in r²SCAN with a U was up to 1.5 eV too narrow.", "r²SCAN+U can choose the wrong magnetic order, or give one to a crystal that really has none.", "With a U, an order of the d orbitals can distort a crystal far more than it really does."], "caution": "The crystal's structure or ground state is in some doubt; see the notes after the results.", "values": {"mean_charges_e": {"Li": 0.91, "Co": 1.14, "Br": -0.74}, "charges_of_unlike_sites_e": {"Br1": -0.69, "Br2": -0.8}, "mean_basin_volumes_Å3": {"Li": 3.9, "Co": 11.7, "Br": 35.3}}, "structure": {"cell": {"a": 6.671, "b": 3.819, "c": 6.712, "beta": 109.26}, "sites": [["Li", "1a", 0, 0, 0], ["Li", "1g", 0.5, 0, 0.5], ["Co", "1e", 0.5, 0.5, 0], ["Br", "2m", 0.2689, 0, 0.767], ["Br", "2n", 0.2601, 0.5, 0.24]], "relaxed_in": "r²SCAN+U (U = 2.3 eV on Co)", "starting_structure": "a calculated one, made by putting other elements into a structure from the Materials Project or the Crystallography Open Database and relaxing it with the learned potential PET-OMat"}, "ground_state": {"method": "r²SCAN+U", "program": "our DFT code", "energy_above_hull_meV_per_atom": 6, "magnetic_order": "antiferromagnetic"}, "notes_on_the_results": {"notes": ["The remaining notes are on the crystal's structure and ground state.", "The crystal's structure is within 0.1 Å of space group Cmmm.", "The crystal's relaxation began in space group Cmmm with 7 atoms in the primitive cell, and didn't keep that symmetry.", "Learned potentials relaxed some other structures of this formula and put them higher, and DFT didn't calculate them, so one may still be lower."]}, "run_times": {"this_property": ["Our DFT code, r²SCAN+U single point with Bader charges (14 atoms, 120 k-points, spin-polarised): 15 s on 16 vCPUs (AMD EPYC)."]}}